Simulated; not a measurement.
{"material": "amorphous Si₆₃H₂₇C₁₀ at 2.323 g/cm³", "family": "covalent amorphous films", "design": {"base": "Si", "second": "C", "second_percent": 10, "third": "H", "third_percent": 27, "fourth": null, "fourth_percent": 0, "packing": 104}, "nominal_atomic_percent": {"C": 10.0, "H": 27.0, "Si": 63.0}, "method": "One cell of this glass, which learned potentials quenched from the melt and DFT then relaxed. One cell's values scatter about the glass's. Springs hindered gas molecules from forming while it was hot, and where there is Si they also hinder any O from bonding to C or H. The density is an input. So fast a quench leaves far more dangling bonds than a real film has, and the composition may really crystallise or unmix. VASP then calculated the cells in r²SCAN+rVV10 at one k-point, without spin. A cell counts as relaxed if no force is over 0.15 eV/Å. A learned potential proposes how the ions follow a strain or a field, and directions in which it slides are pinned. That can leave one cell's modulus a fifth too high. The moduli are Voigt's averages, an upper bound. Neighbours are counted within 0.4 Å of the sum of their covalent radii but not across four-membered rings, and their means are over the atoms other than hydrogen. The mean bond length averages each kind of bond's median, and leaves out bonds to hydrogen. The formation energy is from the elements' crystals and molecules, whose runs had their own cutoff and k-meshes, with no correction. The electrons' responses are plain r²SCAN's. The spectrum is of independent electrons on a finer mesh, with the empty bands raised by HSE06's shift. The index is at 633 nm, from ε∞ in a finite field, with that spectrum's dispersion. A defect's absorption can pull a cell's index below √ε∞.", "check_against_measurements": {"summary": "Against measurements on deposited films, at their measured densities, this method's mean error, and its root-mean-square error in a change, were: Young's modulus 15% high and 31% (9 cases, and 4 with no value); index 31% high and 76% (10 cases, and 7 with no value); dielectric constant κ 4% low and 23% (13 cases, and 1 with no value). Over amorphous materials of all sorts, they were 1% high and 2% for 50 bond lengths, and 1% high and 13% for 53 coordination numbers. The index did no better than predicting no change. No formation energy or thermal conductivity was compared.", "properties": {"Young's modulus": {"bar": "missed, with an error in a change of 31%, against a bar of 22% and 143% for predicting no change", "least_change_taken_as_resolved": "37%"}, "dielectric constant κ": {"bar": "missed, with an error in a change of 23%, against a bar of 15% and 40% for predicting no change", "least_change_taken_as_resolved": "27%"}, "mean bond length": {"bar": "missed, with an error in a change of 2.7% among films, against a bar of 2% and 22% for predicting no change", "least_change_taken_as_resolved": "4%"}, "mean coordination number": {"bar": "missed, with an error in a change of 13% (15% among films), against a bar of 10% and 69% for predicting no change", "least_change_taken_as_resolved": "17%"}}, "failed": {"refractive index": "an error in a change of 76%, against a bar of 3.5% and 18% for predicting no change"}}, "caution": "Some of these results are doubtful; see the notes after them.", "atoms_in_the_cell": {"C": 13, "H": 34, "Si": 79}, "density_g_per_cm3": 2.323, "youngs_modulus_gpa": 99.287, "mean_coordination": 4.022, "mean_bond_length_angstrom": 2.268, "formation_energy_ev_per_atom": 0.199, "pressure_gpa": 5.211, "bulk_modulus_gpa": 79.507, "shear_modulus_gpa": 38.427, "failures": [], "structure_from_the_learned_potential": {"cubic_cell_side_angstrom": 11.986, "positions_angstrom": {"C": [[0.467, 0.851, 6.688], [3.475, 4.102, 4.426], [6.309, 0.455, 7.018], [0.355, 4.41, 3.995], [4.474, 3.158, 9.185], [5.742, 11.633, 5.895], [9.701, 3.22, 5.263], [10.684, 3.459, 6.393], [2.305, 1.293, 5.114], [0.826, 1.502, 5.362], [6.41, 2.611, 4.183], [3.558, 2.301, 8.314], [11.218, 5.543, 4.056]], "H": [[7.39, 2.457, 8.043], [6.004, 3.578, 4.435], [10.026, 2.326, 4.741], [5.186, 3.687, 8.551], [11.381, 0.838, 6.857], [6.924, 9.783, 4.268], [1.418, 3.67, 6.531], [5.92, 3.691, 6.667], [2.566, 0.254, 5.346], [4.659, 11.536, 5.999], [4.47, 2.663, 11.716], [0.255, 1.01, 4.567], [2.584, 2.772, 8.161], [0.826, 11.805, 6.727], [3.746, 3.242, 3.825], [8.699, 2.998, 5.628], [3.275, 3.773, 5.439], [6.862, 2.169, 5.062], [3.997, 2.198, 7.321], [2.615, 1.494, 4.092], [5.601, 1.974, 3.835], [7.379, 0.587, 6.871], [5.867, 1.449, 7.063], [2.916, 1.893, 5.78], [8.652, 0.936, 5.103], [5.909, 0.189, 4.969], [0.915, 1.382, 7.533], [7.154, 2.73, 3.398], [2.568, 5.18, 6.495], [6.321, 9.718, 8.706], [10.593, 2.643, 7.121], [4.34, 4.761, 4.478], [6.162, 11.964, 7.987], [5.095, 2.544, 9.839]], "Si": [[5.188, 7.905, 11.056], [2.321, 7.258, 4.385], [5.397, 6.838, 7.759], [1.559, 9.9, 9.381], [6.28, 6.022, 3.135], [6.737, 1.359, 0.842], [9.424, 8.555, 3.235], [7.131, 11.893, 2.615], [2.841, 9.336, 5.932], [10.713, 8.474, 9.763], [0.374, 3.312, 5.573], [9.551, 3.951, 1.807], [4.925, 8.294, 6.037], [6.5, 9.928, 5.698], [3.242, 0.574, 8.999], [9.634, 0.0, 8.759], [11.827, 9.29, 7.925], [11.463, 3.27, 10.434], [8.394, 10.718, 10.321], [9.536, 4.635, 4.031], [7.658, 7.364, 1.861], [10.145, 10.531, 6.917], [2.777, 10.521, 3.842], [8.292, 9.129, 6.902], [9.167, 3.133, 10.449], [2.09, 5.114, 3.702], [8.795, 6.75, 11.934], [11.203, 6.999, 2.763], [3.201, 7.606, 0.277], [6.251, 8.914, 0.839], [3.012, 5.611, 1.516], [1.037, 8.439, 2.924], [0.309, 3.125, 2.534], [3.898, 11.272, 0.709], [7.779, 5.082, 10.658], [6.585, 5.006, 6.86], [9.61, 10.519, 0.25], [1.864, 5.936, 7.543], [5.23, 4.81, 1.462], [10.308, 1.822, 2.359], [0.188, 4.879, 8.864], [7.559, 7.524, 8.413], [2.082, 4.237, 11.892], [1.393, 0.073, 10.255], [6.823, 0.402, 10.707], [8.34, 5.327, 8.339], [4.712, 11.534, 10.52], [10.465, 5.05, 7.359], [8.916, 7.638, 5.274], [0.924, 7.77, 6.436], [8.026, 1.683, 9.129], [11.985, 6.648, 10.3], [8.046, 9.959, 1.782], [10.321, 10.532, 4.523], [3.455, 6.493, 9.032], [3.753, 4.544, 10.238], [0.423, 10.591, 3.531], [7.952, 3.284, 0.384], [10.994, 6.61, 5.645], [10.652, 0.543, 0.491], [3.302, 10.427, 7.959], [2.746, 9.391, 1.572], [1.917, 0.39, 0.481], [4.716, 2.529, 1.197], [11.061, 6.623, 0.474], [5.594, 5.583, 11.266], [11.718, 4.289, 0.558], [11.423, 9.086, 11.972], [11.269, 0.952, 10.232], [8.437, 8.408, 10.303], [7.674, 5.718, 4.921], [9.079, 0.37, 3.807], [0.27, 10.967, 1.236], [4.834, 9.193, 2.627], [1.994, 7.801, 10.335], [4.981, 9.556, 9.347], [4.776, 11.507, 2.872], [4.626, 7.382, 3.991], [2.305, 2.459, 1.39]]}}, "structure_relaxed_by_dft": {"cubic_cell_side_angstrom": 11.986, "positions_angstrom": {"C": [[0.525, 0.82, 6.631], [3.461, 4.254, 4.51], [6.287, 0.46, 7.031], [0.349, 4.443, 4.005], [4.523, 3.088, 9.133], [5.64, 11.644, 5.936], [9.741, 3.098, 5.533], [10.815, 3.485, 6.536], [2.321, 1.299, 5.011], [0.843, 1.511, 5.313], [6.35, 2.586, 4.206], [3.613, 2.255, 8.228], [11.145, 5.501, 4.119]], "H": [[7.337, 2.46, 8.198], [5.925, 3.55, 4.455], [10.035, 2.15, 5.077], [5.294, 3.58, 8.532], [11.439, 0.801, 6.83], [6.815, 9.839, 4.256], [1.523, 3.663, 6.525], [5.854, 3.671, 6.689], [2.579, 0.25, 5.205], [4.557, 11.572, 6.089], [4.499, 2.434, 11.658], [0.242, 1.044, 4.52], [2.643, 2.739, 8.058], [0.887, 11.77, 6.623], [3.805, 3.438, 3.877], [8.768, 2.91, 6.009], [3.187, 3.849, 5.482], [6.814, 2.153, 5.089], [4.069, 2.151, 7.238], [2.588, 1.522, 3.976], [5.549, 1.934, 3.852], [7.37, 0.505, 6.881], [5.922, 1.488, 7.056], [2.961, 1.89, 5.664], [8.537, 0.896, 5.151], [5.771, 0.19, 4.992], [1.003, 1.326, 7.48], [7.098, 2.719, 3.42], [2.348, 5.396, 6.366], [6.398, 9.799, 8.719], [10.87, 2.735, 7.341], [4.304, 4.93, 4.68], [6.111, 0.022, 8.019], [5.088, 2.46, 9.829]], "Si": [[5.327, 7.866, 10.991], [2.262, 7.494, 3.819], [5.385, 6.871, 7.718], [1.607, 9.939, 9.446], [6.316, 5.936, 3.089], [6.743, 1.187, 0.951], [9.348, 8.453, 3.2], [7.047, 11.763, 2.726], [2.721, 9.241, 5.909], [10.831, 8.53, 10.011], [0.439, 3.333, 5.59], [9.384, 4.25, 1.949], [4.818, 8.217, 5.925], [6.367, 9.928, 5.682], [3.256, 0.527, 8.914], [9.589, 11.973, 8.761], [11.765, 9.362, 8.087], [11.379, 3.244, 10.244], [8.415, 10.664, 10.365], [9.494, 4.467, 4.241], [7.763, 7.146, 1.793], [10.121, 10.556, 6.932], [2.651, 10.339, 3.83], [8.237, 9.183, 6.826], [9.073, 3.154, 10.593], [2.068, 5.225, 3.698], [8.823, 6.602, 11.825], [11.026, 6.815, 2.7], [3.429, 7.769, 0.376], [6.431, 8.753, 0.792], [3.092, 5.737, 1.503], [0.643, 8.482, 2.326], [0.294, 3.195, 2.521], [3.799, 11.433, 0.679], [7.848, 5.055, 10.417], [6.516, 4.993, 6.842], [9.607, 10.642, 0.327], [1.769, 6.073, 7.545], [5.268, 4.819, 1.377], [10.296, 1.972, 2.496], [0.13, 5.1, 8.978], [7.573, 7.593, 8.354], [2.272, 4.355, 11.857], [1.427, 0.15, 10.255], [6.803, 0.324, 10.772], [8.332, 5.414, 8.184], [4.68, 11.516, 10.51], [10.499, 5.15, 7.379], [8.832, 7.615, 5.255], [0.78, 7.929, 6.541], [8.005, 1.651, 9.244], [0.135, 6.746, 10.597], [8.09, 9.925, 1.83], [10.312, 10.543, 4.54], [3.452, 6.488, 8.996], [3.842, 4.522, 10.144], [0.346, 10.568, 3.421], [8.635, 2.482, 0.768], [10.959, 6.663, 5.651], [10.463, 0.772, 0.388], [3.309, 10.353, 7.938], [2.6, 9.611, 1.493], [1.924, 0.694, 0.457], [4.825, 2.535, 1.125], [10.965, 6.023, 0.523], [5.704, 5.512, 11.166], [0.044, 4.022, 0.338], [11.561, 9.361, 0.199], [11.273, 0.934, 10.12], [8.515, 8.364, 10.299], [7.621, 5.654, 4.939], [9.013, 0.36, 3.853], [0.21, 11.409, 1.251], [4.826, 9.078, 2.398], [2.134, 7.865, 10.422], [5.049, 9.542, 9.324], [4.675, 11.324, 2.87], [4.634, 7.331, 3.828], [2.43, 2.664, 1.494]]}}, "notes_on_the_results": {"known_limit": "A later test found that the cells of amorphous Si₆₃H₂₇C₁₀ at 2.323 g/cm³ (a packing of 104) have partly unmixed. On average, Si is 90% of the atoms in a cell's richer half and 44% in the other, where a random mix would give about 70% and 56%. The means over the cells may therefore depend on their size, and needn't be a uniform film's. "}, "run_times": ["melt and quenches on learned NEPs in LAMMPS, and an anneal on PET-MAD-S 1.6, 6 runs (120 to 126 atoms): 5,907 to 6,972 s each on 4 vCPUs (AMD EPYC).", "r²SCAN+rVV10 relaxation in VASP, 6 runs (120 to 126 atoms): 700 to 1,447 s each on 16 vCPUs (AMD EPYC, Intel Xeon).", "r²SCAN response to a field in VASP, 3 runs (120 to 126 atoms): 1,119 to 2,568 s each on 16 vCPUs (AMD EPYC, Intel Xeon).", "r²SCAN+rVV10 force constants in VASP, 3 runs (120 to 126 atoms): 501 to 949 s each on 16 vCPUs (AMD EPYC, Intel Xeon).", "r²SCAN+rVV10 elastic constants in VASP, 6 runs (120 to 126 atoms): 840 to 1,413 s each on 16 vCPUs (AMD EPYC, Intel Xeon).", "HSE06 levels in VASP, 4 runs (120 to 126 atoms): 104 to 161 s each on 16 vCPUs (AMD EPYC).", "r²SCAN optical spectrum in VASP, 4 runs (120 to 126 atoms): 375 to 673 s each on 16 vCPUs (AMD EPYC).", "r²SCAN response to a field in VASP, with no result: 6,923 s on 16 vCPUs (AMD EPYC)."]}